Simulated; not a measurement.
{"formula": "Mn3Pt12Sn", "space_group": "P4/mmm", "property": "Mössbauer parameters", "of": {"nucleus": "119Sn"}, "method": {"name": "r²SCAN", "program": "dft", "known_error": "In our tests its isomer shifts missed 27 measured ones by 0.12 mm/s on average, and its splittings were typically a quarter off, and too large for tin(II)."}, "notes": ["The parameters are for atoms at rest. Velocities are for the γ ray of 23.87 keV. The splitting has the sign of eQVzz, for the excited level's tabulated quadrupole moment Q of −132 mb (Stone, IAEA, INDC(NDS)-0833, 2021).", "The hyperfine field rests on the calculated magnetic order, leaves out its orbital and dipolar parts, and isn't given as a value. At Sb in Pd₂MnSb it was 15% too large (Phys. Rev. C 13, OSTI 7362589).", "The isomer shift is against CaSnO₃ or SnO₂, from the density at the nucleus by a straight line that is fitted to the measured shifts of 27 sites. How well it ranks similar crystals hasn't been tested.", "Spin–orbit coupling is left out, which can move the gradients at and beside Pt and Sn. In our tests it moved some heavy elements' by next to nothing, and Bi's in Bi₂Se₃ by over half.", "The gradients are those of the magnetic state, whose order, uneven filling of the orbitals or slight distortion can give a site a gradient or an asymmetry that the structure's symmetry forbids.", "The remaining notes are on the crystal's structure and ground state.", "r²SCAN can give a metal moments that are too large, or that the real one lacks, and can choose the wrong order."], "values": {"sites": {"Sn": {"isomer_shift_mm_per_s": 1.4, "quadrupole_splitting_mm_per_s": -0.15, "Vzz_1e21_V_per_m2": 1.76, "asymmetry": 0, "Vzz_axis": "along c", "contact_hyperfine_field_T": null}}}, "structure": {"cell": {"a": 3.943, "c": 15.742}, "sites": [["Mn", "1a", 0, 0, 0], ["Mn", "2g", 0, 0, 0.2454], ["Pt", "1c", 0.5, 0.5, 0], ["Pt", "1d", 0.5, 0.5, 0.5], ["Pt", "2h", 0.5, 0.5, 0.2462], ["Pt", "4i", 0, 0.5, 0.1228], ["Pt", "4i", 0, 0.5, 0.3688], ["Sn", "1b", 0, 0, 0.5]], "relaxed_in": "r²SCAN", "starting_structure": "a calculated one from the Alexandria database"}, "ground_state": {"method": "r²SCAN", "program": "dft", "energy_above_hull_meV_per_atom": 6, "magnetic_order": "ferromagnetic"}, "notes_on_the_results": {"notes": ["At Sn, a coarser mesh of k-points changes the quadrupole splitting by 0.01 mm/s.", "At Sn the calculation gives a contact hyperfine field of −23.2 T, counted as positive along the crystal's net spin moment.", "By Löwdin's projections, Sn's valence shell holds 1.45 s and 2.64 p electrons, of which the p orbital along the axis of Vzz holds 0.89 electrons, and the two across it 0.88 each on average. These counts move charge from anions to cations, so they compare only between sites with like neighbours, and to about 0.03 electron. In our tests an imbalance of under 0.2 electron followed the gradient poorly. In a few test crystals an s electron was worth about +3.6 mm/s of shift, and a p electron −0.4."]}, "run_times": {"this_property": ["r²SCAN single point with electric field gradients, 2 runs (16 atoms, spin-polarised): 32 s (392 k-points) and 56 s (768 k-points) on 16 vCPUs (AMD EPYC).", "r²SCAN single point (16 atoms, 1,152 k-points, spin-polarised): 2.1 min on 16 vCPUs (AMD EPYC).", "Together these used 57 vCPU-minutes."]}}